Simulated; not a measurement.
{"formula": "Y2Mo4O15", "space_group": "P2_1/c", "property": "point defect", "of": {"defect": "interstitial O"}, "method": {"name": "r²SCAN supercell at one k-point, searched from several starting structures in PBEsol, relaxed in VASP, given its energies by single points in our DFT code, corrected for its size, and set against HSE06's band edges", "program": "VASP 6.6.1 for the supercells' structures, with our DFT code for their energies, our DFT code for the band edges and the permittivity, and pydefect 0.10.1 for the correction", "known_error": "This sort of defect wasn't checked systematically, but donors' levels deeper than 0.1 eV were 0.4 eV from measured ones on average, and anion vacancies' 0.6 eV, and localised holes were up to 0.8 eV too deep; formation energies were 0.5 eV off for Schottky and Frenkel pairs, nearly all in halides, and a like calculation of neutral oxygen vacancies was 0.8 eV off. All those tests but the oxygen vacancies' had VASP's energies for the supercells, and not our DFT code's. The cells weren't relaxed again in our DFT code, which would usually change the energies only slightly."}, "notes": ["Charges from +2 to −2 were calculated, in a supercell of 84 atoms whose images lie 11.0 Å apart. There, at one mean-value k-point, away from Γ, VASP relaxed 17 defect structures with PBEsol, and then, with r²SCAN, the best at each charge that the defect held. A relaxation stops, often at its first step in the second functional, once it is predicted to gain under 4 meV more in the first or 8 meV in the second, and that gain is counted. One that runs out of steps may have up to 50 meV left. The size correction (after Kumagai and Oba) uses a static permittivity of 8.0 to 9.1 by axis.", "The remaining notes are on the crystal's structure and ground state.", "In a wide-gap oxide of Ti, V, Nb, Ta, Mo or W, the gap in r²SCAN is typically 0 to 15% below the measured edge of absorption, by our tests."], "caution": "Some of these results are doubtful; see the notes after them.", "values": {"host_band_gap_eV": 4.8, "stable_charges": [2, 0, -1, -2], "transition_levels": [{"charges": "+2/0", "above_valence_band_eV": 1.52, "below_conduction_band_eV": 3.28}, {"charges": "0/-1", "above_valence_band_eV": null, "below_conduction_band_eV": null}, {"charges": "-1/-2", "above_valence_band_eV": 3.32, "below_conduction_band_eV": 1.48, "kind": "hole localised at the defect"}], "formation_energy_with_fermi_level_at_valence_band_top_eV": {"+2": null, "+1": 0.78, "0": 2.12, "-1": 4.85, "-2": 8.17}, "formation_energy_with_fermi_level_in_mid_gap_eV": 2.12, "growth_for_these_energies": {"favours_the_defect": "most", "chemical_potentials_from_elements_at_0_K_eV": {"O": -1.1}, "in_equilibrium_with": ["O₂ gas at 1000 K and 1 bar"]}, "opposite_growth": {"chemical_potentials_from_elements_at_0_K_eV": {"O": -1.67}, "in_equilibrium_with": ["solid Y₂Mo₃O₁₂ (structure by analogy)", "solid Mo₄O₁₁ from OQMD"], "adds_to_formation_energy_eV": 0.57}, "unpaired_electrons": {"+2": 2, "0": 0, "-1": 1, "-2": 0}}, "structure": {"cell": {"a": 6.818, "b": 9.605, "c": 10.587, "beta": 105.27}, "sites": [["Y", "4e", 0.2892, 0.0231, 0.7246], ["Mo", "4e", 0.1196, 0.0962, 0.1551], ["Mo", "4e", 0.4195, 0.7435, 0.9893], ["O", "2a", 0, 0, 0], ["O", "4e", 0.0523, 0.0292, 0.2914], ["O", "4e", 0.1108, 0.2227, 0.6461], ["O", "4e", 0.2557, 0.6352, 0.3843], ["O", "4e", 0.2814, 0.6529, 0.0821], ["O", "4e", 0.3767, 0.0567, 0.1812], ["O", "4e", 0.3802, 0.168, 0.9006], ["O", "4e", 0.4791, 0.1266, 0.6039]], "relaxed_in": "r²SCAN", "starting_structure": "a measured one from the Crystallography Open Database"}, "ground_state": {"method": "r²SCAN", "program": "our DFT code", "energy_above_hull_meV_per_atom": 0, "magnetic_order": "none"}, "notes_on_the_results": {"notes": ["Aligned by the mean electrostatic potential, HSE06's valence-band top lies 0.69 eV below r²SCAN's, and its conduction-band bottom 0.35 eV above r²SCAN's, whose gap is 3.76 eV with the supercell's settings. Unless it is said below, a deep level stays put while those edges move, so its depth changes by that edge's shift.", "The formation energies and levels are from single points in our DFT code with r²SCAN, at the same k-point, on the structures that VASP relaxed: the perfect cell's and the defect's at charges of +2, +1, 0, −1 and −2, and also as the trapped hole distorts it. The elements' energies are our DFT code's too, as the chemical potentials are. The structures, the spins, the orbitals that decide which states count and the relaxation that follows a capture are VASP's. So are r²SCAN's own gap and band edges above, and the energy by which the perfect crystal traps a carrier, which therefore compares only roughly with the energies here.", "The level (+2/0) takes more than one electron at once (negative U), and there the charge +1 lies 0.18 eV higher. The level (0/−1) isn't settled, since if the localised hole comes out too deep, it comes out too near the valence band. The crossing (0/−2) doesn't depend on that, and lies 3.02 eV above the valence-band top. At the level (−1/−2) the hole is localised on a pair of O that were 2.33 Å apart. Its energy is taken from the orbital that it empties, in the distorted cell with that orbital filled, since r²SCAN would spread it out, and moves with the valence-band top from r²SCAN to HSE06.", "At a charge of −2, it has 2 Mo at 1.90 to 2.06 Å, and one O atom has moved 1.2 Å away from it. At a charge of 0, it has 1 O at 1.51 Å. At a charge of +2, with two unpaired electrons and 95% of the atoms' spin on two O, it has 1 O at 1.22 Å, and one O atom has moved 1.3 Å off its site. At a charge of −1 the defect has the localised hole. It is shared by two O, which close from 2.33 to 2.09 Å and hold 40% of its orbital each.", "From its element at 0 K, whatever else that would form, it costs 1.10 eV less.", "By this method a hole also traps itself in the perfect crystal, by 0.76 eV, so no more than the rest of its depth binds it to the defect.", "These numbers aren't settled, and are only for information. Counted from the valence-band top, the runs put the level (0/−1) at 2.73 eV.", "O₂ is taken as no richer than at 1000 K and 1 bar, and all else is at 0 K. With the Fermi level near enough to the valence-band top, or less than 0.71 eV below the conduction-band bottom, its energy may be below zero, and if so it would form until it had pushed the Fermi level back.", "The charge −1 is stable by only 0.30 eV, which is within this method's error, so it may not be stable at all. Each charge's spin was chosen at a k-point that splits degenerate levels, and in PBEsol unless another came close there, so a higher one may be the true one. Only its likeliest places were calculated, so a lower one may have been missed. Only the nearest neighbours are listed, so longer bonds may be left out. In such a compound of Mo, HSE06's gap may be too wide as well as too narrow, and the levels' depths err with it. The edges' error also passes into the formation energies of charged states, and of those with a shallow or localised carrier.", "At one or more charges, the potentials at the distant atoms, on which the correction for the supercell's size is aligned, disagree among themselves. So that correction is unusually uncertain there, and the values that it's likeliest to spoil aren't given."]}, "run_times": {"this_property": ["Our DFT code, r²SCAN single point, 8 runs: from 33 s (85 atoms, 1 k-point, charged cell) to 2.8 min (85 atoms, 1 k-point, spin-polarised, charged cell) on 4 vCPUs (Intel Xeon), summing to 13 min.", "Our DFT code, HSE06 single point with band energies (42 atoms, 12 k-points, bands at 2 k-points): 2.4 min on 32 vCPUs (AMD EPYC).", "Our DFT code, r²SCAN single point with band energies (42 atoms, 36 k-points, bands at 4 k-points): 15 s on 16 vCPUs (AMD EPYC).", "Our DFT code, r²SCAN DFPT Γ-point phonons, permittivity and Born charges with their ground state (42 atoms, 20 k-points, further k-points of its own for the field's response): 2.8 min on 16 vCPUs (AMD EPYC).", "pydefect, finite-size charge corrections, 24 runs: 2 to 7 s each on 4 vCPUs, summing to 82 s.", "Our DFT code, r²SCAN single point with band energies (42 atoms, 36 k-points, bands at 12 k-points): 2.2 min on 4 vCPUs (Intel Xeon).", "Its runs, timed or not, include those on the perfect crystal, and any on an element, but not those behind its hull of competing phases."]}}